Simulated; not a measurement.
{"formula": "SrSbS3", "space_group": "C2/m", "property": "Mössbauer parameters", "of": {"nucleus": "121Sb"}, "method": {"name": "r²SCAN+rVV10", "program": "dft", "known_error": "In our tests its isomer shifts missed 16 measured ones by 0.5 mm/s on average, and its quadrupole couplings missed 83 measured ones of various elements, three of them Sb's, by 10% in the median."}, "notes": ["The parameters are for atoms at rest. Velocities are for the γ ray of 37.13 keV. The coupling is eQVzz, for the ground level's tabulated quadrupole moment Q of −543 mb (Stone, IAEA, INDC(NDS)-0833, 2021).", "The isomer shift is against InSb, from the density at the nucleus by a straight line that is fitted to the measured shifts of 16 sites. In our tests that line put InSb itself at +0.47 mm/s, and not at zero. How well it ranks similar crystals hasn't been tested.", "Spin–orbit coupling is left out, which can move the gradients at and beside Sb. In our tests it moved some heavy elements' by next to nothing, and Bi's in Bi₂Se₃ by over half.", "The remaining notes are on the crystal's structure and ground state.", "Without spin–orbit coupling, a narrow gap in r²SCAN+rVV10 of a compound of Sb, Te, Hg or Tl can be too wide as well as too narrow."], "structure": {"cell": {"a": 14.669, "b": 5.394, "c": 7.348, "beta": 112.32}, "sites": [["Sr", "4i", 0.1149, 0, 0.3232], ["Sb", "4i", 0.341, 0, 0.106], ["S", "4i", 0.1359, 0, 0.9162], ["S", "4i", 0.3333, 0, 0.4289], ["S", "4i", 0.4643, 0, 0.8454]], "relaxed_in": "r²SCAN+rVV10", "starting_structure": "a calculated one from the Alexandria database"}, "values": {"sites": {"Sb": {"isomer_shift_mm_per_s": -6.62, "quadrupole_coupling_mm_per_s": 8.36, "Vzz_1e21_V_per_m2": -19.1, "asymmetry": 0.43, "Vzz_axis": "along c (towards a neighbouring S)"}}}, "ground_state": {"method": "r²SCAN+rVV10", "program": "dft", "energy_above_hull_meV_per_atom": 155, "magnetic_order": "none"}, "notes_on_the_results": {"notes": ["By Löwdin's projections, Sb's valence shell holds 1.85 s and 2.35 p electrons, of which the p orbital along the axis of Vzz holds 0.83 electrons, and the two across it 0.76 each on average. These counts move charge from anions to cations, so they compare only between sites with like neighbours, and to about 0.03 electron. In our tests an imbalance of under 0.2 electron followed the gradient poorly. In a few test crystals an s electron was worth about −19 mm/s of shift, and a p electron +1."]}, "run_times": {"this_property": ["r²SCAN+rVV10 single point with electric field gradients (10 atoms, 147 k-points): 12 s on 16 vCPUs (Intel Xeon).", "r²SCAN+rVV10 single point (10 atoms, 147 k-points): 6 s on 16 vCPUs (Intel Xeon).", "Together these used 4.8 vCPU-minutes."]}}